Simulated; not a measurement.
{"formula": "SiC", "space_group": "P3m1", "property": "point defect", "of": {"defect": "B on Si's site", "site": ["Si", "1b", "1/3", "2/3", 0.1001]}, "method": {"name": "HSE06 supercell at one k-point, with the atoms held where r²SCAN left them after a search in PBEsol, and corrected for its size", "program": "VASP 6.6.1, with our DFT code for the band gap and the permittivities, and pydefect 0.10.1 for the correction", "known_error": "Only two deep acceptors' levels were checked, which were 0.06 and 0.13 eV deeper than measured."}, "notes": ["Only the nearest neighbours are listed, so longer bonds may be left out.", "The remaining notes are on the crystal's structure and ground state.", "The gap in r²SCAN is typically 20 to 30% too narrow, by our tests."], "caution": "Some of these results are doubtful; see the notes after them.", "structure": {"cell": {"a": 3.078, "c": 25.182}, "sites": [["Si", "1a", 0, 0, 0], ["Si", "1a", 0, 0, 0.2001], ["Si", "1a", 0, 0, 0.4001], ["Si", "1a", 0, 0, 0.6002], ["Si", "1b", "1/3", "2/3", 0.1001], ["Si", "1b", "1/3", "2/3", 0.5002], ["Si", "1b", "1/3", "2/3", 0.8001], ["Si", "1c", "2/3", "1/3", 0.3001], ["Si", "1c", "2/3", "1/3", 0.7], ["Si", "1c", "2/3", "1/3", 0.9001], ["C", "1a", 0, 0, 0.075], ["C", "1a", 0, 0, 0.275], ["C", "1a", 0, 0, 0.4751], ["C", "1a", 0, 0, 0.6752], ["C", "1b", "1/3", "2/3", 0.1753], ["C", "1b", "1/3", "2/3", 0.5754], ["C", "1b", "1/3", "2/3", 0.8753], ["C", "1c", "2/3", "1/3", 0.3753], ["C", "1c", "2/3", "1/3", 0.775], ["C", "1c", "2/3", "1/3", 0.9751]], "relaxed_in": "r²SCAN", "starting_structure": "a measured one from the Crystallography Open Database"}, "values": {"host_band_gap_eV": 2.9, "stable_charges": [0, -1], "transition_levels": [{"charges": "0/-1", "above_valence_band_eV": 0.4, "below_conduction_band_eV": 2.5}]}, "measured": ["Measured on SiC (4H, P63mc): defect level above the valence band 280 meV (for B, acceptor, Si site).", "Measured on SiC (4H, P63mc): defect level above the valence band 0.35 eV (for B, acceptor, shallow level).", "Measured on SiC (6H, P63mc): defect level above the valence band 390 meV (for B, 300 K, acceptor).", "Measured on SiC (phase not stated): defect level above the valence band 0.7 eV (for B, acceptor, optical activation energy, approximate).", "Measured on SiC (4H, P63mc): defect level above the valence band 0.65 eV (for B, acceptor, deep boron level)."], "ground_state": {"method": "r²SCAN", "program": "our DFT code", "energy_above_hull_meV_per_atom": 0, "magnetic_order": "none"}, "notes_on_the_results": {"notes": ["Charges from +1 to −1 were calculated, in a supercell of 180 atoms whose images lie 9.2 Å apart. There, at one mean-value k-point, away from Γ, VASP relaxed ten defect structures with PBEsol, and then, with r²SCAN, the best at each charge that the defect held. A relaxation stops, often at its first step in the second functional, once it is predicted to gain under 4 meV more in the first or 8 meV in the second, and that gain is counted. One that runs out of steps may have up to 50 meV left. The size correction (after Kumagai and Oba) uses a static permittivity of 9.8 to 10.3 by axis. Of three sites it is on the one that is lowest at a charge of −1, by 0.06 and 0.08 eV in PBEsol. Its other charges were started only there, and on another site its levels may differ. Of the ten sites that Si has, only three were calculated.", "VASP then ran HSE06 on three of the defect's structures and on the perfect cell, with the atoms held. Those are the states that were stable in r²SCAN or might become so, and the hybrid hasn't tested any other charge. The valence-band top is the perfect cell's highest level, moved by r²SCAN's step from its k-point to the true top, and the gap of 2.9 eV is HSE06's by our DFT code.", "As the Fermi level rises through the gap, the defect's charge goes from 0 to −1. (0/−1) lies 0.40 eV above the valence-band top and 2.50 eV below the conduction-band bottom. No positive state was found to be stable in the gap.", "Counting from the valence-band top, the study from r²SCAN's energies, in the same gap, has (0/−1) at 0.65 eV.", "At a charge of −1, it has 4 C at 1.77 Å, where Si had 4 C at 1.89 Å. At a charge of 0, with one unpaired electron, it has 4 C at 1.72 to 1.96 Å, where Si had 4 C at 1.89 Å.", "HSE06 often makes so wide a gap too narrow, by a few tenths of an eV or, in the widest, by over 2 eV, so levels may lie further from one edge or both than is given, and one just inside the true gap may be missed.", "The remaining notes are on the crystal's structure and ground state.", "Another structure of this formula is level with the crystal within the error of its estimate. The estimate rests on a stored DFT result in VASP's r²SCAN, shifted by a fit to the scale of our DFT code's r²SCAN. Only the shift depends on a structure that a learned potential relaxed."]}, "run_times": {"this_property": ["Our DFT code, r²SCAN single point (20 atoms, 64 k-points): 9 s on 4 vCPUs (AMD EPYC 7R13).", "Our DFT code, HSE06 single point (20 atoms, 64 k-points): 28 s on 16 vCPUs (AMD EPYC).", "Our DFT code, r²SCAN single point with band energies (20 atoms, 144 k-points, bands at 4 k-points): 10 s on 4 vCPUs (Intel Xeon 6975P-C).", "Our DFT code, r²SCAN DFPT Γ-point phonons, permittivity and Born charges with their ground state (20 atoms, 64 k-points, further k-points of its own for the field's response): 5 s on one H100 GPU.", "pydefect, finite-size charge corrections, 14 runs: 3 to 4 s each on 4 vCPUs, summing to 54 s.", "Its runs, timed or not, include those on the perfect crystal, and the semilocal search for the defect's structures."]}}